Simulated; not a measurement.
{"material": "amorphous Hf₆₄Al₃₆ oxide", "family": "amorphous high-κ oxides", "design": {"base": "Al", "second": "Hf", "second_percent": 64, "third": null, "third_percent": 0, "fourth": null, "fourth_percent": 0, "nitrogen": 0}, "nominal_atomic_percent": {"Al": 12.77, "Hf": 22.7, "O": 64.54}, "method": "One cell of this glass, which learned potentials quenched from the melt and DFT then relaxed. One cell's values scatter about the glass's. Springs kept the hot anions from pairing. So fast a quench leaves more disorder than a real glass has, and the composition may really crystallise or unmix. VASP then calculated the cells in r²SCAN+rVV10 at one k-point, without spin. A cell counts as relaxed if no force is over 0.15 eV/Å. A learned potential proposes how the ions follow a strain or a field, and directions in which it slides are pinned. That can leave one cell's modulus a fifth too high. The moduli are Voigt's averages, an upper bound. Neighbours are counted within 1.32 times the cation's usual distance to its three nearest anions, and their means are over the cations. The mean bond length averages each kind of bond's median. The formation energy is from the elements' crystals and molecules, whose runs had their own cutoff and k-meshes, with no correction. The electrons' responses are plain r²SCAN's. The spectrum is of independent electrons on a finer mesh, with the empty bands raised by HSE06's shift. Tauc's line is fitted where α is 30,000 to 200,000 per cm, and no gap is given where it ends well below the cells' lowest transitions. The index is at 633 nm, from ε∞ in a finite field, with that spectrum's dispersion.", "check_against_measurements": {"summary": "Against measurements on dense films and bulk glasses of oxides and oxynitrides, this method's mean error, and its root-mean-square error in a change, were: density 1% low and 5% (45 cases); Young's modulus 18% low and 21% (29 cases); index 1% high and 3% (34 cases); dielectric constant κ 3% low and 37% (76 cases); Tauc gap 13% low and 23% (31 cases, and 1 with no value). Over amorphous materials of all sorts, they were 1% high and 2% for 50 bond lengths, and 1% high and 13% for 53 coordination numbers. No formation energy or thermal conductivity was compared.", "properties": {"density": {"bar": "met", "least_change_taken_as_resolved": "12%"}, "Young's modulus": {"bar": "missed, with an error in a change of 21% (23% among films), against a bar of 11% and 64% for predicting no change", "least_change_taken_as_resolved": "26%"}, "refractive index": {"bar": "missed, with an error in a change of 4.1% among films, against a bar of 3.5% and 19% for predicting no change", "least_change_taken_as_resolved": "7%"}, "dielectric constant κ": {"bar": "missed, with an error in a change of 37% (45% among films), against a bar of 15% and 90% for predicting no change", "least_change_taken_as_resolved": "57%"}, "Tauc gap": {"bar": "missed, with an error in a change of 23%, against a bar of 9% and 39% for predicting no change", "least_change_taken_as_resolved": "26%"}, "mean bond length": {"bar": "missed, with an error in a change of 2.7% among films, against a bar of 2% and 22% for predicting no change", "least_change_taken_as_resolved": "4%"}, "mean coordination number": {"bar": "missed, with an error in a change of 13% (15% among films), against a bar of 10% and 69% for predicting no change", "least_change_taken_as_resolved": "17%"}}}, "atoms_in_the_cell": {"Al": 12, "Hf": 23, "O": 64}, "density_g_per_cm3": 7.699, "youngs_modulus_gpa": 148.488, "mean_coordination": 5.714, "mean_bond_length_angstrom": 2.032, "formation_energy_ev_per_atom": -3.536, "static_dielectric_constant": 15.341, "refractive_index": 1.973, "tauc_gap_ev": 5.607, "bulk_modulus_gpa": 117.063, "shear_modulus_gpa": 57.616, "electronic_dielectric_constant": 3.795, "hse06_gap_between_levels_at_gamma_ev": 5.51, "failures": [], "structure_from_the_learned_potential": {"cubic_cell_side_angstrom": 10.589, "positions_angstrom": {"Al": [[3.981, 4.08, 1.096], [5.646, 8.581, 0.576], [7.946, 1.691, 5.605], [3.429, 6.889, 1.834], [6.775, 5.79, 9.087], [0.97, 4.413, 6.376], [3.671, 10.395, 3.55], [6.582, 10.575, 2.769], [8.573, 9.564, 0.803], [6.157, 9.529, 5.442], [3.472, 2.21, 6.049], [9.844, 9.099, 3.259]], "Hf": [[5.886, 3.266, 3.927], [9.309, 3.88, 3.371], [8.989, 4.442, 7.54], [1.695, 5.291, 9.586], [9.973, 6.522, 4.873], [0.892, 2.85, 1.112], [2.867, 7.345, 5.094], [6.547, 9.619, 8.59], [1.478, 9.933, 1.048], [9.522, 7.824, 8.983], [6.765, 5.876, 2.312], [1.593, 9.968, 7.705], [9.437, 9.869, 6.404], [4.193, 7.594, 7.976], [9.37, 1.173, 9.463], [3.344, 1.688, 9.183], [6.161, 1.595, 0.462], [2.247, 4.21, 3.832], [8.561, 4.36, 0.265], [6.32, 2.502, 7.908], [0.201, 6.701, 1.584], [0.91, 1.034, 4.547], [6.567, 6.383, 5.964]], "O": [[9.329, 8.535, 4.919], [7.617, 0.738, 8.359], [9.512, 3.216, 9.35], [9.964, 4.332, 5.593], [9.615, 9.594, 9.872], [8.841, 6.216, 1.267], [1.469, 5.851, 5.505], [9.524, 3.016, 1.522], [4.461, 6.685, 6.075], [3.059, 6.065, 3.395], [0.897, 10.029, 5.778], [10.449, 0.499, 7.928], [1.827, 3.071, 5.744], [0.399, 5.201, 3.163], [2.109, 7.97, 1.338], [3.178, 6.062, 8.554], [2.654, 3.401, 2.068], [4.437, 2.678, 0.162], [9.672, 1.141, 5.36], [7.572, 10.537, 5.634], [0.095, 8.397, 7.549], [5.32, 0.871, 9.231], [8.594, 5.811, 9.146], [2.73, 1.004, 7.317], [8.577, 6.228, 6.505], [2.725, 8.447, 6.909], [6.177, 7.041, 8.045], [5.171, 7.36, 1.753], [2.034, 3.164, 9.865], [7.053, 3.009, 9.952], [6.572, 5.532, 0.195], [7.916, 2.785, 4.261], [0.39, 7.63, 3.469], [0.519, 6.971, 9.99], [3.262, 8.752, 3.89], [0.645, 2.725, 3.346], [4.001, 3.417, 4.695], [7.316, 8.573, 10.468], [5.405, 10.29, 4.033], [4.273, 2.823, 7.672], [7.577, 4.093, 2.141], [6.627, 7.951, 4.906], [3.005, 0.99, 4.685], [0.382, 1.061, 0.372], [6.17, 1.731, 2.516], [3.183, 5.579, 0.602], [5.708, 10.181, 1.271], [2.318, 10.429, 9.662], [6.741, 4.56, 7.778], [4.828, 8.661, 9.62], [0.45, 10.433, 3.022], [8.127, 9.711, 2.627], [8.153, 8.802, 7.705], [8.541, 5.86, 3.732], [10.061, 8.704, 1.469], [8.251, 2.695, 7.034], [6.266, 5.183, 4.406], [0.397, 4.785, 0.56], [2.939, 0.177, 1.975], [0.481, 4.823, 7.961], [5.151, 4.484, 2.313], [6.054, 2.146, 5.849], [8.044, 0.67, 0.429], [5.361, 9.411, 7.013]]}}, "structure_relaxed_by_dft": {"cubic_cell_side_angstrom": 10.556, "positions_angstrom": {"Al": [[3.983, 4.081, 1.091], [5.627, 8.539, 0.577], [7.91, 1.68, 5.59], [3.426, 6.876, 1.838], [6.737, 5.76, 9.07], [0.971, 4.4, 6.365], [3.659, 10.38, 3.509], [6.572, 10.539, 2.757], [8.557, 9.531, 0.789], [6.126, 9.489, 5.411], [3.471, 2.208, 6.025], [9.83, 9.081, 3.25]], "Hf": [[5.869, 3.251, 3.905], [9.28, 3.87, 3.372], [8.967, 4.424, 7.526], [1.688, 5.268, 9.561], [9.955, 6.51, 4.874], [0.891, 2.831, 1.111], [2.847, 7.34, 5.071], [6.507, 9.574, 8.57], [1.454, 9.901, 1.034], [9.48, 7.782, 8.947], [6.757, 5.873, 2.343], [1.583, 9.935, 7.676], [9.39, 9.838, 6.393], [4.17, 7.546, 7.948], [9.326, 1.181, 9.421], [3.33, 1.68, 9.15], [6.134, 1.579, 0.456], [2.246, 4.199, 3.819], [8.521, 4.349, 0.277], [6.297, 2.495, 7.883], [0.21, 6.679, 1.587], [0.91, 1.045, 4.551], [6.551, 6.365, 5.956]], "O": [[9.306, 8.514, 4.899], [7.59, 0.72, 8.305], [9.504, 3.222, 9.327], [9.932, 4.317, 5.583], [9.586, 9.56, 9.825], [8.805, 6.202, 1.282], [1.466, 5.841, 5.504], [9.491, 3.01, 1.516], [4.452, 6.672, 6.043], [3.045, 6.05, 3.385], [0.9, 9.995, 5.749], [10.416, 0.496, 7.898], [1.806, 3.043, 5.728], [0.387, 5.201, 3.183], [2.107, 7.948, 1.328], [3.184, 5.987, 8.508], [2.655, 3.4, 2.053], [4.435, 2.69, 0.139], [9.635, 1.141, 5.349], [7.538, 10.497, 5.605], [0.081, 8.364, 7.509], [5.301, 0.854, 9.2], [8.556, 5.785, 9.131], [2.734, 0.993, 7.279], [8.563, 6.23, 6.507], [2.697, 8.396, 6.9], [6.163, 7.022, 8.028], [5.172, 7.338, 1.776], [2.021, 3.15, 9.834], [7.053, 2.988, 9.904], [6.541, 5.503, 0.209], [7.886, 2.774, 4.253], [0.412, 7.621, 3.467], [0.516, 6.944, 9.958], [3.258, 8.737, 3.858], [0.64, 2.727, 3.327], [3.989, 3.424, 4.691], [7.292, 8.533, 10.435], [5.384, 10.258, 4.007], [4.251, 2.824, 7.651], [7.545, 4.076, 2.152], [6.604, 7.916, 4.86], [3.004, 1.005, 4.648], [0.358, 1.052, 0.36], [6.156, 1.721, 2.5], [3.181, 5.576, 0.599], [5.693, 10.144, 1.26], [2.302, 10.398, 9.62], [6.715, 4.552, 7.741], [4.792, 8.611, 9.598], [0.457, 10.421, 3.006], [8.115, 9.683, 2.611], [8.115, 8.767, 7.682], [8.512, 5.858, 3.733], [10.046, 8.679, 1.457], [8.224, 2.68, 7.018], [6.271, 5.15, 4.409], [0.422, 4.777, 0.595], [2.928, 0.203, 1.936], [0.477, 4.822, 7.943], [5.134, 4.481, 2.321], [6.026, 2.126, 5.829], [8.014, 0.662, 0.415], [5.335, 9.365, 6.981]]}}, "run_times": ["melt and quench on the learned potential PET-MAD-S 1.6, 6 runs (96 to 104 atoms): 3,373 to 3,731 s each on 4 vCPUs (Intel Xeon).", "r²SCAN+rVV10 relaxation in VASP, 6 runs (96 to 104 atoms): 254 to 562 s each on 16 vCPUs (AMD EPYC, Intel Xeon).", "r²SCAN response to a field in VASP, 4 runs (96 to 104 atoms): 673 to 1,293 s each on 16 vCPUs (AMD EPYC, Intel Xeon).", "r²SCAN+rVV10 force constants in VASP, 4 runs (96 to 104 atoms): 468 to 662 s each on 16 vCPUs (AMD EPYC).", "r²SCAN+rVV10 elastic constants in VASP, 6 runs (96 to 104 atoms): 765 to 1,369 s each on 16 vCPUs (AMD EPYC, Intel Xeon).", "HSE06 levels in VASP, 4 runs (96 to 104 atoms): 140 to 217 s each on 16 vCPUs (AMD EPYC, Intel Xeon).", "r²SCAN optical spectrum in VASP, 4 runs (96 to 104 atoms): 490 to 588 s each on 16 vCPUs (AMD EPYC, Intel Xeon)."]}